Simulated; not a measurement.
{"formula": "Cu3POSe3", "space_group": "Cm", "property": "point defect", "of": {"defect": "F on O's site"}, "method": {"name": "DD-RSH-CAM supercell at one k-point, with the atoms held where r²SCAN left them after a search in PBEsol, and corrected for its size", "program": "VASP 6.6.1, with our DFT code for the band gap and the permittivities, our DFT code for the step to the valence-band top, and pydefect 0.10.1 for the correction", "known_error": "Seventeen donors' levels were 0.19 eV from measured ones on average, but the six deeper than 0.1 eV were 0.4 off and the worst 1.7. Any check of this hybrid's levels against measurement, here or in the notes, used r²SCAN's step from the supercell's highest filled level to the valence-band top. None was repeated with the hybrid's own step, which is used here. That step is calculated in our DFT code, and is taken to be the same in VASP."}, "notes": ["Charges from +1 to −1 were calculated, in a supercell of 48 atoms whose images lie 9.9 Å apart. There, at one mean-value k-point, away from Γ, VASP relaxed ten defect structures with PBEsol, and then, with r²SCAN, the best at each charge that the defect held. A relaxation stops, often at its first step in the second functional, once it is predicted to gain under 4 meV more in the first or 8 meV in the second, and that gain is counted. One that runs out of steps may have up to 50 meV left. The size correction (after Kumagai and Oba) uses a static permittivity of 9.6 to 15.2 by axis.", "Only the nearest neighbours are listed, so longer bonds may be left out.", "The remaining notes are on the crystal's structure and ground state.", "r²SCAN binds monovalent Cu in oxides too weakly against divalent Cu and the metal, by about 0.1 eV for each Cu atom in our test against measurement. So it makes Cu₂O unstable against CuO and Cu, though the real one is stable.", "r²SCAN puts Cu's and Ag's filled d levels too high, so such a compound's gap is typically 0.6 to 1.1 eV too narrow, and can close."], "caution": "Some of these results are doubtful; see the notes after them.", "values": {"host_band_gap_eV": 1.72, "stable_charges": [1, -1], "transition_levels": [{"charges": "+1/-1", "above_valence_band_eV": 0.66, "below_conduction_band_eV": 1.06}]}, "structure": {"cell": {"a": 8.215, "b": 7.454, "c": 6.353, "beta": 129.07}, "sites": [["Cu", "2a", 0, 0, 0], ["Cu", "4b", 0.1694, 0.282, 0.5932], ["P", "2a", 0.6441, 0, 0.1264], ["O", "2a", 0.5835, 0, 0.31], ["Se", "2a", 0.9981, 0, 0.364], ["Se", "4b", 0.0346, 0.264, 0.8372]], "relaxed_in": "r²SCAN", "starting_structure": "a calculated one from the Open Quantum Materials Database"}, "ground_state": {"method": "r²SCAN", "program": "our DFT code", "energy_above_hull_meV_per_atom": 122, "magnetic_order": "none"}, "notes_on_the_results": {"notes": ["VASP then ran DD-RSH-CAM on three of the defect's structures and on the perfect cell, with the atoms held. Those are the states that were stable in r²SCAN or might become so, and the hybrid hasn't tested any other charge. The valence-band top is the perfect cell's highest level, moved by DD-RSH-CAM's own step from its k-point to the true top, and the gap of 1.7 eV is DD-RSH-CAM's by our DFT code. The step from the perfect cell's highest filled level to the valence-band top is 0.47 eV, by two DD-RSH-CAM runs in our DFT code on r²SCAN's structures: the perfect supercell at its one k-point, and the crystal's own cell on a k-mesh. Having only one k-point shifts that level, usually downwards through the exact exchange, and counting the step from it cancels that error. DD-RSH-CAM's share of exact exchange falls from 100% at short range to 11% at long range, which is the inverse of the crystal's electronic permittivity, and is half way between at 0.4 Å. In our tests DD-RSH-CAM gives Cu₂O its measured gap, but makes those of CuCl, CuBr and CuI 0.5 to 0.8 eV too wide.", "As the Fermi level rises through the gap, the defect's charge goes from +1 to −1. (+1/−1) lies 0.66 eV above the valence-band top and 1.06 eV below the conduction-band bottom. It takes more than one electron at once (negative U), and there the charge 0 lies 0.60 eV higher by a hydrogen-like estimate.", "Counting from the valence-band top, the study from r²SCAN's energies, in HSE06's gap of 1.3 eV, has (+1/−1) at 0.21 eV. That puts (+1/−1) 1.06 eV below HSE06's conduction-band bottom. That study's figures are by VASP.", "At a charge of +1, it has 1 P at 1.59 Å, where O had 1 P at 1.53 Å, and lies 0.3 Å off the site. At a charge of −1, it has 3 Cu at 2.04 to 2.08 Å, where O had 1 P at 1.53 Å and 2 Cu at 2.19 Å (of which 1 P is now 2.88 Å away), and lies 1.6 Å off the site, and one Cu atom has moved 0.7 Å towards the defect's site.", "At a charge of −1, DD-RSH-CAM leaves a force of 1.4 eV/Å, net of any in the perfect cell, on an atom, so that state might gain up to some tenths of an eV by relaxing.", "At a charge of −1 at least one starting structure didn't settle, or rearranged the whole cell, and is left out."]}, "run_times": {"this_property": ["Our DFT code, r²SCAN DFPT permittivity and Born charges with their ground state (8 atoms, 252 k-points, further k-points of its own for the field's response): 2.2 min on 16 vCPUs (AMD EPYC).", "Our DFT code, RPA@r²SCAN dielectric matrix at one q-point with its ground state (8 atoms, 4 k-points, 630 empty bands, 150 eV screening cutoff): 24 s on 16 vCPUs (AMD EPYC).", "Our DFT code, DD-RSH-CAM single point (8 atoms, 5×5×5 k-mesh): 95 s on 16 vCPUs (AMD EPYC).", "Our DFT code, DD-RSH-CAM's screened stand-in single point with band energies (8 atoms, 5×5×5 k-mesh, bands at 2 k-points): 2.1 min on 16 vCPUs (AMD EPYC).", "Our DFT code, r²SCAN single point (8 atoms, 60 k-points): 7 s on 4 vCPUs (Intel Xeon 6975P-C).", "Our DFT code, HSE06 single point with band energies (8 atoms, 5×5×5 k-mesh, bands at 2 k-points): 2.2 min on 16 vCPUs (AMD EPYC).", "Our DFT code, r²SCAN single point with band energies (8 atoms, 128 k-points, bands at 4 k-points): 18 s on 4 vCPUs (Intel Xeon 6975P-C).", "Our DFT code, r²SCAN DFPT Γ-point phonons, permittivity and Born charges with their ground state (8 atoms, 252 k-points, further k-points of its own for the field's response): 2.5 min on 16 vCPUs (AMD EPYC).", "pydefect, finite-size charge corrections, 11 runs: 2 to 3 s each on 4 vCPUs (AMD EPYC), summing to 31 s.", "Our DFT code, DD-RSH-CAM single point of the perfect supercell for the step to the valence-band top (48 atoms, 1 k-point): 27 s on 16 vCPUs (Intel Xeon).", "Our DFT code, DD-RSH-CAM single point with band edges for the step to the valence-band top (8 atoms, 150 k-points): 52 s on 16 vCPUs (Intel Xeon).", "Its runs, timed or not, include those on the perfect crystal, and the semilocal search for the defect's structures."]}}